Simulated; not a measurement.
{"series": "Loss of SiH3 from Se(SiH3)Z as a radical, in the gas", "what_changes": "the ligand Z, which stays", "about": "These values are gathered from the members' own records, and the series may have further members that aren't given here. A pair of members is compared in the methods that have both. The methods disagree on it if two put it in opposite orders, each by more than any stated margin, and it's otherwise too close to tell if one is within that margin. Signs are counted likewise. A percentage is null where the mean size is within the margin. Agreement between methods doesn't show that they're right.", "quantities": [{"quantity": "the reaction's enthalpy at 298 K, in kJ/mol", "methods_and_checks": ["Single points, in Gaussian bases, on PBE0-D3(BJ) structures, with shared vibrational and spin–orbit terms. CCSD(T) is in a triple-zeta basis, with MP2's correction to quadruple zeta. A member may never have been made. The check that follows covers only the members that are marked as within it. On 36 measured main-group bond enthalpies (nearly all to H, halogens or alkyls, and none of them to Ga or In), ωB97M-V is off by a mean of 10 kJ/mol (3.1%), and passes the marks that were set beforehand."], "members": [{"member": "SeH(SiH3) (Z = H)", "note": "It's within the check.", "ωB97M-V": 316.2, "PBE0-D3(BJ)": 313.3, "r²SCAN-D4": 306.3, "ωB97M(2)": 322.5, "CCSD(T)": 316.8}, {"member": "SeMe(SiH3) (Z = Me)", "note": "It's within the check.", "ωB97M-V": 304.4, "PBE0-D3(BJ)": 300.5, "r²SCAN-D4": 292.9, "ωB97M(2)": 311.2, "CCSD(T)": 306.1}, {"member": "Se(SiH3)2 (Z = SiH3, silyl)", "note": "It's within the check.", "ωB97M-V": 317.7, "PBE0-D3(BJ)": 313.9, "r²SCAN-D4": 304.8, "ωB97M(2)": 324.7, "CCSD(T)": 319.4}, {"member": "Se(SiH3)Cl (Z = Cl)", "note": "It's within the check.", "ωB97M-V": 294.3, "PBE0-D3(BJ)": 288.1, "r²SCAN-D4": 279.6, "ωB97M(2)": 299.4, "CCSD(T)": 294.7}], "agreement": {"margin": 4.0, "all methods": {"on_each_member's_sign": {"agree": 4, "disagree": 0}, "on_each_pair's_order": {"agree": 5, "disagree": 0, "too_close_to_tell": 1}}, "PBE0-D3(BJ) against ωB97M-V": {"on_each_member's_sign": {"agree": 4, "disagree": 0}, "on_each_pair's_order": {"agree": 5, "disagree": 0, "too_close_to_tell": 1}, "mean_difference": -4.2, "mean_absolute_difference_as_percent_of_the_mean_size": 1.4, "mean_absolute_difference_in_changes_between_members_as_percent_of_their_mean_size": 12.2}, "r²SCAN-D4 against ωB97M-V": {"on_each_member's_sign": {"agree": 4, "disagree": 0}, "on_each_pair's_order": {"agree": 5, "disagree": 0, "too_close_to_tell": 1}, "mean_difference": -12.2, "mean_absolute_difference_as_percent_of_the_mean_size": 4.0, "mean_absolute_difference_in_changes_between_members_as_percent_of_their_mean_size": 19.3}, "ωB97M(2) against ωB97M-V": {"on_each_member's_sign": {"agree": 4, "disagree": 0}, "on_each_pair's_order": {"agree": 5, "disagree": 0, "too_close_to_tell": 1}, "mean_difference": 6.3, "mean_absolute_difference_as_percent_of_the_mean_size": 2.0, "mean_absolute_difference_in_changes_between_members_as_percent_of_their_mean_size": 7.6}, "CCSD(T) against ωB97M-V": {"on_each_member's_sign": {"agree": 4, "disagree": 0}, "on_each_pair's_order": {"agree": 5, "disagree": 0, "too_close_to_tell": 1}, "mean_difference": 1.1, "mean_absolute_difference_as_percent_of_the_mean_size": 0.4, "mean_absolute_difference_in_changes_between_members_as_percent_of_their_mean_size": 6.1}}}, {"quantity": "the length of the bond that breaks, in Å", "methods_and_checks": ["Relaxed in PBE0-D3(BJ), in the DFT code. On 33 measured gas-phase bond lengths, PBE0-D3(BJ) is off by a mean of 0.009 Å (0.5%), and passes the marks that were set beforehand."], "members": [{"member": "SeH(SiH3) (Z = H)", "PBE0-D3(BJ)": 2.277}, {"member": "SeMe(SiH3) (Z = Me)", "PBE0-D3(BJ)": 2.265}, {"member": "Se(SiH3)2 (Z = SiH3, silyl)", "PBE0-D3(BJ)": 2.276}, {"member": "Se(SiH3)Cl (Z = Cl)", "PBE0-D3(BJ)": 2.283}]}]}